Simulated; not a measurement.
{"formula": "LaNiPdSnAs", "space_group": "P4/nmm", "property": "relaxed structure and formation energy", "method": {"name": "r²SCAN", "program": "dft", "known_error": "On compounds other than oxides and halides in our tests, it missed measured formation enthalpies by 0.06 eV per atom and volumes by 1.6% on average. Its competing phases and elements may have used any of our builds. Put on one zero, their energies agreed within 0.13 meV per atom in nine of ten, but about one magnetic run in fifty ended in another state."}, "notes": ["A learned potential took the relaxation's first steps, and DFT finished it. No distortion of lower symmetry was looked for, except any that an order of spins or orbitals brings, so the crystal may be unstable against one.", "The values with spin–orbit coupling rest on a further run, with no atom moved. All the others leave it out.", "The hull is built from a list of measured and predicted phases of these elements, in the same method. Most of those were relaxed by a learned potential and then loosely by DFT, which in a few left the potential's cell as it was.", "In our tests the cohesive energies of 22 transition metals missed by 0.4 eV per atom on average, and a compound carries its elements' errors in proportion.", "The states at the Fermi level are averaged over about 0.1 eV.", "Our list of phases has no other structure of this formula, so none was compared.", "r²SCAN puts grey tin, the reference for Sn, about 0.1 eV per atom too far below white tin, the metal (against the real difference in Mehl et al., arXiv:2010.07168). So a metal's formation energy can be about 0.1 eV too high for each Sn atom, as our fit to measured intermetallics also finds, with a wide scatter. That changes its energy above the hull only where elemental Sn is a competing phase."], "structure": {"origin_choice": 2, "cell": {"a": 4.464, "c": 9.978}, "sites": [["La", "2c", 0.25, 0.25, 0.2721], ["Ni", "2c", 0.25, 0.25, 0.5926], ["Pd", "2a", 0.75, 0.25, 0], ["Sn", "2c", 0.25, 0.25, 0.852], ["As", "2b", 0.75, 0.25, 0.5]], "relaxed_in": "r²SCAN", "before_relaxation": {"source": "a calculated one from the Open Quantum Materials Database", "space_group": "P4/nmm", "origin_choice": 2, "cell": {"a": 4.483, "c": 10.033}, "sites": [["La", "2c", 0.25, 0.25, 0.2723], ["Ni", "2c", 0.25, 0.25, 0.5941], ["Pd", "2a", 0.75, 0.25, 0], ["Sn", "2c", 0.25, 0.25, 0.8506], ["As", "2b", 0.75, 0.25, 0.5]]}}, "values": {"formation_energy_eV_per_atom": -0.876, "energy_above_hull_meV_per_atom": 72, "cohesive_energy_eV_per_atom": 4.64, "band_gap_eV": 0.0, "states_at_fermi_level_per_eV_per_atom": 0.49, "unenhanced_sommerfeld_coefficient_mJ_per_K2_per_mol_of_atoms": 1.15, "density_g_per_cm3": 8.31, "volume_Å3_per_atom": 19.88, "magnetic_order": "none", "formation_energy_with_spin_orbit_eV_per_atom": -0.875, "band_gap_with_spin_orbit_eV": 0.0, "states_at_fermi_level_with_spin_orbit_per_eV_per_atom": 0.49, "dimensions_of_bonding": 3, "is_polar": false, "nearest_neighbours_Å": {"Ni–As": 2.42, "Ni–Sn": 2.59, "Pd–Sn": 2.68, "La–As": 3.19}, "neighbours": {"La": "4 As at 3.19 Å, 5 Ni (1 at 3.20 and 4 at 3.43 Å), 4 Sn at 3.39 Å and 4 Pd at 3.51 Å", "Ni": "4 As at 2.42 Å, 1 Sn at 2.59 Å and 5 La (1 at 3.20 and 4 at 3.43 Å)", "Pd": "4 Sn at 2.68 Å, 4 Pd at 3.16 Å and 4 La at 3.51 Å", "Sn": "1 Ni at 2.59 Å, 4 Pd at 2.68 Å and 4 La at 3.39 Å", "As": "4 Ni at 2.42 Å and 4 La at 3.19 Å [AsNi₄La₄ triangular dodecahedron]"}, "shortest_distances_of_other_pairs_Å": {"Ni–Ni": 3.66}, "lowest_mixture_of_other_formulas": [{"formula": "LaAs", "space_group": "Fm-3m", "share_of_atoms": 0.4, "formation_energy_eV_per_atom": -1.838, "structure_is_from": "the Materials Project"}, {"formula": "Pd2Sn", "space_group": "Pnma", "share_of_atoms": 0.3, "formation_energy_eV_per_atom": -0.528, "structure_is_from": "the Materials Project"}, {"formula": "Ni3Sn2", "space_group": "Pnma", "share_of_atoms": 0.25, "formation_energy_eV_per_atom": -0.215, "structure_is_from": "the Materials Project"}, {"formula": "Ni", "share_of_atoms": 0.05}], "energy_above_that_mixture_meV_per_atom": 72}, "notes_on_the_results": {"notes": ["Through its 4 As, La shares a face with 1 Ni, edges with 4 La and 4 Ni, and corners with 4 La (La–As–La 89°) and 4 Ni. Through its 4 As, Ni shares a face with 1 La, edges with 4 La and 4 Ni, and corners with 4 La and 4 Ni (Ni–As–Ni 135°). That count leaves out Pd and Sn.", "The formation energy is relative to double hcp La, ferromagnetic fcc Ni, fcc Pd (ferromagnetic in r²SCAN, unlike the real metal; the moments lower that metal by about 10 meV per Pd atom), grey Sn and black As (not its usual form).", "No lower state came from starting with parallel or opposed spins."]}, "run_times": {"relaxation_and_ground_state": ["The learned potential PET-OMat, first guess at the structure, which DFT may not use (10 atoms): 8 s on 4 vCPUs (Intel Xeon).", "r²SCAN single point, 8 runs (10 atoms): from 6 s (196 k-points, light settings) to 34 s (192 k-points, spin-polarised, light settings) on 4 vCPUs (AMD EPYC), summing to 2.5 min.", "r²SCAN single point, 4 runs (20 atoms, spin-polarised, light settings): from 15 s (98 k-points) to 26 s (96 k-points) on 16 vCPUs (AMD EPYC), summing to 77 s.", "r²SCAN relaxation, 2 runs (10 atoms): 9 s (196 k-points, 5 steps) and 14 s (432 k-points, 4 steps) on 16 vCPUs (AMD EPYC).", "r²SCAN single point with band energies (10 atoms, 256 k-points, bands at 115 k-points): 14 s on 16 vCPUs (AMD EPYC).", "r²SCAN single point with density of states (10 atoms, 147 k-points, 1,176-point k-mesh for the density of states): 13 s on 16 vCPUs (AMD EPYC).", "r²SCAN+SOC single point with density of states (10 atoms, 147 k-points, 1,176-point k-mesh for the density of states): 32 s on 16 vCPUs (AMD EPYC).", "Together these used 53 vCPU-minutes."]}}